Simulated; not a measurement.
{"formula": "Mg4W2O9", "space_group": "C2/c", "property": "electronic permittivity and Born charges", "method": {"name": "HSE06 perturbation theory, with the ions held, on the structure from r²SCAN+U (U = 3 eV on W), in its magnetic order", "program": "dft", "known_error": "In our tests of HSE06 on 15 magnetic insulators, beside four in which it gave no value or didn't finish, the electronic permittivity was typically 6% from the measured one, and no crystal's mean error was much over 10%, except in two compounds of Eu, whose values were 20 and 51% too high, but no tested crystal had a moment on a 4d or 5d metal."}, "notes": ["The indices and the reflectance, at normal incidence, hold well below the gap and above the vibrations, and the polarisability is by Clausius and Mossotti's relation. A single permittivity is a mean over directions, and the single index and the reflectance follow from the mean electronic permittivity. The principal indices are listed lowest first, and the birefringence is their spread.", "Tensors have x along a and y in the plane of a and b, and a Born tensor is that of the atom at its site's listed position, with a row for each direction of the field. An element's sites are numbered in the structure's order.", "The structure's stability wasn't tested in HSE06.", "The values leave out spin–orbit coupling.", "The remaining notes are on the crystal's structure and ground state.", "The gap in r²SCAN+U may be too narrow, but a U on Mo or W can also open a gap in a crystal that is really a metal.", "The magnetic orders were compared without spin–orbit coupling, which is strong on W, and can change which is lowest.", "r²SCAN+U can choose the wrong magnetic order, or give one to a crystal that really has none.", "A U can give moments to a compound with one d electron that really has none, as it does the metal SrVO₃, and VO₂, whose ions really pair."], "caution": "The crystal's structure or ground state is in some doubt; see the notes after the results.", "structure": {"cell": {"a": 8.996, "b": 5.123, "c": 13.932, "beta": 90.87}, "sites": [["Mg", "8f", 0.1694, 0.0043, 0.3109], ["Mg", "8f", 0.1724, 0.0027, 0.5177], ["W", "8f", 0.0031, 0.493, 0.6444], ["O", "4e", 0, 0.2174, 0.25], ["O", "8f", 0.0119, 0.1749, 0.9137], ["O", "8f", 0.1481, 0.3564, 0.751], ["O", "8f", 0.1549, 0.301, 0.4165], ["O", "8f", 0.1741, 0.3466, 0.0857]], "relaxed_in": "r²SCAN+U (U = 3 eV on W)", "starting_structure": "a calculated one from the Alexandria database"}, "values": {"electronic_permittivity": 3.91, "refractive_index": 1.98, "principal_refractive_indices": [1.944, 1.957, 2.029], "birefringence": 0.085, "reflectance_below_the_gap": 0.108, "electronic_polarisability_Å3_per_formula_unit": 18.9, "electronic_permittivity_tensor": [[3.83, 0, -0.01], [0, 3.78, 0], [-0.01, 0, 4.11]], "born_charges_e": [{"site": "Mg1", "mean": 2.09, "tensor": [[2.38, 0.03, -0.01], [-0.03, 2.41, 0.02], [0.04, 0.04, 1.48]]}, {"site": "Mg2", "mean": 2.54, "tensor": [[2.38, 0.06, -0.03], [-0.06, 2.39, 0.07], [-0.01, 0.08, 2.85]]}, {"site": "W", "mean": 4.89, "tensor": [[4.62, 0.07, 0.05], [-0.03, 5.14, 0.24], [-0.01, 0.15, 4.9]]}, {"site": "O1", "mean": -2.12, "tensor": [[-1.41, 0, -0.09], [0, -2.65, 0], [-0.11, 0, -2.31]]}, {"site": "O2", "mean": -2.15, "tensor": [[-1.36, 0.23, -0.02], [0.25, -3.21, 0.9], [0.02, 1.14, -1.88]]}, {"site": "O3", "mean": -1.98, "tensor": [[-2.12, 0.57, 0.01], [0.66, -1.67, 0.15], [0.08, 0.2, -2.15]]}, {"site": "O4", "mean": -2.17, "tensor": [[-2.4, 0.85, -0.7], [0.84, -2.05, 0.32], [-0.9, 0.42, -2.05]]}, {"site": "O5", "mean": -2.16, "tensor": [[-2.78, 0.61, 0.76], [0.71, -1.7, -0.36], [0.84, -0.5, -1.99]]}]}, "ground_state": {"method": "r²SCAN+U", "program": "dft", "energy_above_hull_meV_per_atom": 64, "magnetic_order": "ferromagnetic", "kind_of_order_is_decided_in_this_method": false}, "notes_on_the_results": {"notes": ["The remaining notes are on the crystal's structure and ground state.", "The lowest calculated mixture of competing phases rests on the fitted energy of W, with which that metal's compounds are usually off by 0.1 eV for each of its atoms, and seldom by over 0.3. Alloys and other metal-rich compounds of W are left out in r²SCAN+U, and one of them might lower the mixture.", "The magnetic order is undecided, since the lowest states are too close to rank with confidence.", "The gap depends on the order: in r²SCAN+U and on the same k-points, another state, with opposed spins and no net moment, has a gap that is 0.08 eV wider.", "A U works against bonds between atoms of Mo or W, and favours moments in their place. In this crystal, atoms of Mo or W have moments, and their polyhedra share edges or faces. Not all such neighbours really bond. But if these do, their moments, their couplings and the gap may be false, and a form with shorter bonds may be more stable. An oxide may also seem much more stable than it is: of 36 with such moments, the U lowered the energy above the hull in 28, and by over 100 meV per atom in 11."]}, "run_times": {"this_property": ["HSE06 single point (30 atoms, 16 k-points, spin-polarised): 3.2 min on 16 vCPUs (AMD EPYC).", "HSE06 DFPT permittivity and Born charges with their ground state (30 atoms, 16 k-points, further k-points of its own for the field's response, spin-polarised): 6.5 min on 32 vCPUs (AMD EPYC).", "Together these used 4.3 vCPU-hours."]}}